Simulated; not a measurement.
{"formula": "NaBiHgF6", "space_group": "P3", "property": "relaxed structure and formation energy", "method": {"name": "r²SCAN", "program": "dft", "known_error": "On oxides and halides in our tests, it missed measured formation enthalpies by 0.07 eV per atom and volumes by 1% on average. Its competing phases and elements may have used any of our builds. Put on one zero, their energies agreed within 0.13 meV per atom in nine of ten, but about one magnetic run in fifty ended in another state."}, "notes": ["A learned potential took the relaxation's first steps, and DFT finished it. No distortion of lower symmetry was looked for, except any that an order of spins or orbitals brings, so the crystal may be unstable against one.", "The values with spin–orbit coupling rest on a further run, with no atom moved. All the others leave it out. In our tests on four compounds of Pb, formation energies lay 0.12 eV per atom below measured enthalpies on average without the coupling, and 0.03 below with it.", "The hull is built from a list of measured and predicted phases of these elements, in the same method. Most of those were relaxed by a learned potential and then loosely by DFT, which in a few left the potential's cell as it was.", "Without spin–orbit coupling, which lowers free atoms of Tl, Pb, Bi and Po, the cohesive energy is too high.", "A label such as F1 counts that element's sites, in the structure's order.", "The formation energy is relative to bcc Na, rhombohedral Bi, solid Hg and F₂ molecules.", "Our list of phases has no other structure of this formula, so none was compared."], "caution": "Some of these results are doubtful; see the notes after them.", "values": {"formation_energy_eV_per_atom": -2.388, "energy_above_hull_meV_per_atom": 0, "cohesive_energy_eV_per_atom": 3.4, "band_gap_eV": 3.62, "gap_is_direct": false, "least_direct_gap_eV": 4.22, "density_g_per_cm3": 7.74, "volume_Å3_per_atom": 13.03, "magnetic_order": "none", "formation_energy_with_spin_orbit_eV_per_atom": -2.311, "band_gap_with_spin_orbit_eV": 3.57, "least_direct_gap_with_spin_orbit_eV": 4.0, "dimensions_of_bonding": 3, "is_polar": true, "nearest_neighbours_Å": {"Na–F": 2.29, "Bi–F": 2.35, "Hg–F": 2.38}, "neighbours": {"Na": "6 F (3 at 2.29 and 3 at 2.35 Å)", "Bi": "9 F (3 at 2.35, 3 at 2.40 and 3 at 2.47 Å) [BiF₉ tricapped trigonal prism]", "Hg": "9 F (3 at 2.38, 3 at 2.48 and 3 at 2.50 Å) [HgF₉ tricapped trigonal prism]", "F1": "1 Na at 2.29 Å, 1 Hg at 2.38 Å and 2 Bi at 2.40 and 2.47 Å", "F2": "1 Na at 2.35 Å, 1 Bi at 2.35 Å and 2 Hg at 2.48 and 2.50 Å"}, "shortest_distances_of_other_pairs_Å": {"Na–Hg": 3.58, "Na–Bi": 3.67, "Na–Na": 3.7, "Bi–Bi": 3.7, "Hg–Hg": 3.7, "Bi–Hg": 3.92}, "lowest_mixture_of_other_formulas": [{"formula": "NaBiF4", "space_group": "P3", "share_of_atoms": 0.667, "formation_energy_eV_per_atom": -2.763, "structure_is_from": "our own calculations"}, {"formula": "HgF2", "space_group": "Fm-3m", "share_of_atoms": 0.333, "formation_energy_eV_per_atom": -1.614, "structure_is_from": "the Materials Project"}], "energy_above_that_mixture_meV_per_atom": -8}, "structure": {"cell": {"a": 6.052, "c": 3.697}, "sites": [["Na", "1a", 0, 0, 0], ["Bi", "1b", "1/3", "2/3", 0.307], ["Hg", "1c", "2/3", "1/3", 0.7861], ["F", "3d", 0.0869, 0.393, 0.7943], ["F", "3d", 0.3765, 0.3016, 0.2894]], "relaxed_in": "r²SCAN", "before_relaxation": {"source": "a calculated one, made by putting other elements into a structure from the Materials Project or the Crystallography Open Database and relaxing it with the learned potential PET-OMat", "space_group": "P3", "cell": {"a": 6.144, "c": 3.763}, "sites": [["Na", "1a", 0, 0, 0], ["Bi", "1b", "1/3", "2/3", 0.3174], ["Hg", "1c", "2/3", "1/3", 0.7986], ["F", "3d", 0.0873, 0.3966, 0.8062], ["F", "3d", 0.3738, 0.3038, 0.3022]]}}, "notes_on_the_results": {"notes": ["Through its 6 F, Na shares edges with 3 Bi and 3 Hg, and corners with 3 Bi and 3 Hg. Through its 9 F, Bi shares faces with 2 Bi, edges with 3 Na and 6 Hg, and corners with 3 Na. Through its 9 F, Hg shares faces with 2 Hg, edges with 3 Na and 6 Bi, and corners with 3 Na.", "The relaxed crystal is itself among the listed phases, one from our own calculations.", "No moments survive from a start with parallel spins.", "The band gap is indirect, from A to Γ. The least direct gap lies at M.", "Spin–orbit coupling narrows the gap in r²SCAN little, if at all. In our tests on such compounds of Pb, Bi or Po, that gap was typically 20 to 30% narrower than HSE06's, which may itself be too wide."]}, "run_times": {"relaxation_and_ground_state": ["r²SCAN single point, 2 runs (9 atoms): 8 s (48 k-points) and 14 s (72 k-points, spin-polarised) on 4 vCPUs (Intel Xeon).", "r²SCAN relaxation (9 atoms, 72 k-points, 7 steps): 21 s on 4 vCPUs (Intel Xeon).", "r²SCAN relaxation (9 atoms, 288 k-points, 2 steps): 6 s on 16 vCPUs (AMD EPYC).", "r²SCAN single point with band energies, 3 runs (9 atoms, 72 k-points): from 7 s (bands at 9 k-points) to 21 s (bands at 121 k-points) on 4 vCPUs (Intel Xeon), summing to 45 s.", "r²SCAN+SOC single point with band energies (9 atoms, 48 k-points, bands at 10 k-points): 20 s on 4 vCPUs (Intel Xeon).", "r²SCAN+SOC single point with band energies (9 atoms, 48 k-points, with a search for the band edges over many further k-points): 72 s on 4 vCPUs (Intel Xeon).", "Together these used 14 vCPU-minutes."]}}